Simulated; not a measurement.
{"formula": "MnRuIrSn", "space_group": "F-43m", "property": "altermagnetism and spin splitting", "method": {"name": "r²SCAN", "program": "dft", "known_error": "Its classing of a given order agreed with a second analysis for all 137 antiferromagnets in our tests, so it is as sure as the calculated order and structure."}, "notes": ["In the calculated order, spins are opposed in half of the Mn–Mn pairs at 4.42 Å and in all at 6.25 Å. The real crystal's pattern can be another.", "The values leave out spin–orbit coupling.", "The remaining notes are on the crystal's structure and ground state.", "r²SCAN can give a metal moments that are too large, or that the real one lacks, and can choose the wrong order."], "caution": "The crystal's structure or ground state is in some doubt; see the notes after the results.", "structure": {"cell": {"a": 6.249}, "sites": [["Mn", "4a", 0, 0, 0], ["Ru", "4c", 0.25, 0.25, 0.25], ["Ir", "4d", 0.75, 0.75, 0.75], ["Sn", "4b", 0.5, 0.5, 0.5]], "relaxed_in": "r²SCAN", "starting_structure": "a calculated one from the Alexandria database"}, "values": {"is_altermagnet": false, "largest_spin_moment_within_a_sphere_μB": 3.91}, "ground_state": {"method": "r²SCAN", "program": "dft", "energy_above_hull_meV_per_atom": 14, "magnetic_order": "antiferromagnetic"}, "notes_on_the_results": {"notes": ["It isn't an altermagnet, since a translation takes one spin's atoms to the other's, which makes the two spins' bands the same at every k-point. None of the orders that were searched is one.", "The remaining notes are on the crystal's structure and ground state.", "In its magnetic order, a distortion shifts atoms by up to 0.01 Å, which is averaged out in the structure that is given."]}}